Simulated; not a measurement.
{"formula": "Sc2Co5AlB2", "space_group": "P4/mbm", "property": "plasma frequency and Fermi velocity", "method": {"name": "r²SCAN", "program": "The DFT code and BoltzTraP2 26.3.1", "known_error": "In our tests on 28 metals, its plasma frequencies missed the measured ones by 13% in the median and were mostly too high, most of all in the magnets Fe and FeSn, at 1.7 and 2.6 times the measured."}, "notes": ["BoltzTraP2 interpolated the bands from 684 irreducible k-points. The sums over the Fermi surface are at 300 K, without spin–orbit coupling, averaged over magnetic domains. The plasma frequency is Drude's, unscreened. All electrons are taken to have one mean free path λ, which isn't calculated. Correlations that make electrons heavier are left out.", "These are the figures of the magnetic order that is given, and can change much with that order.", "The remaining notes are on the crystal's structure and ground state.", "r²SCAN can give a metal moments that are too large, or that the real one lacks, and can choose the wrong order."], "values": {"plasma_frequency_eV": 1.69, "rms_fermi_velocity_1e5_m_per_s": 2.32, "resistivity_times_mean_free_path_1e-16_ohm_m2": 42.7, "lowest_plasma_frequency_eV": 1.2, "highest_plasma_frequency_eV": 2.4, "resistivity_times_mean_free_path_along_best_axis_1e-16_ohm_m2": 23.0, "resistivity_times_mean_free_path_along_worst_axis_1e-16_ohm_m2": 74.8, "spin_polarisation_of_current_percent": -15}, "structure": {"cell": {"a": 8.74, "c": 2.897}, "sites": [["Sc", "4g", 0.1769, 0.6769, 0], ["Co", "2c", 0, 0.5, 0.5], ["Co", "8j", 0.0688, 0.2231, 0.5], ["Al", "2a", 0, 0, 0], ["B", "4g", 0.3795, 0.8795, 0]], "relaxed_in": "r²SCAN", "starting_structure": "a calculated one from the Alexandria database"}, "ground_state": {"method": "r²SCAN", "program": "dft", "energy_above_hull_meV_per_atom": 0, "magnetic_order": "ferrimagnetic", "kind_of_order_is_decided_in_this_method": false}, "notes_on_the_results": {"notes": ["The plasma frequency is 1.20 eV in the ab plane and 2.40 along c, with a root mean square of 1.69.", "The resistivity times λ is 74.8 × 10⁻¹⁶ Ω m² in the ab plane and 23.0 along c, with a harmonic mean of 42.7.", "The mean plasma frequency is 1.10 eV for the majority spin and 1.29 eV for the minority spin, which add in squares. In these sums the two spins have 0.10 and 0.12 states per eV and atom, with root-mean-square velocities of 2.21 and 2.41 × 10⁵ m/s. With one relaxation time, the current's spin polarisation is 15%, in favour of the minority spin."]}, "run_times": {"this_property": ["r²SCAN single point with band energies, 6 runs (20 atoms, 384 k-points, spin-polarised): from 1.7 min (bands at 100 k-points) to 3.0 min (bands at 320 k-points) on 16 vCPUs (AMD EPYC), summing to 14 min.", "BoltzTraP2, band interpolation and Boltzmann transport, 3 runs (20 atoms): from 4 s (19 bands, 100 irreducible k-points) to 6 s (19 bands, 684 irreducible k-points) on 4 vCPUs (AMD EPYC), summing to 14 s.", "Together these used 3.8 vCPU-hours."]}}